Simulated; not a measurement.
{"formula": "W3Al2Si4", "space_group": "C2", "property": "electric field gradients and quadrupole couplings", "method": {"name": "r²SCAN", "program": "dft", "known_error": "In our tests on 74 crystals, 83 quadrupole couplings of various elements lay typically 10% from the measured ones, and within 25% four times in five, though small ones can be far off."}, "notes": ["The gradients are for atoms at rest. Vzz is the tensor's principal value of largest size. A coupling is the size of eQVzz/h, for the isotope's tabulated quadrupole moment Q (Stone, IAEA, INDC(NDS)-0833, 2021). A site's number counts its element's sites in the structure's order.", "Spin–orbit coupling is left out, which can move the gradients at and beside W. In our tests it moved some heavy elements' by next to nothing, and Bi's in Bi₂Se₃ by over half.", "We haven't compared a gradient at W1 and W2 with measurement, so the known error doesn't cover it."], "structure": {"cell": {"a": 4.685, "b": 8.152, "c": 6.546, "beta": 90.17}, "sites": [["W", "2a", 0, 0, 0], ["W", "4c", 0.2484, 0.7459, 0.3233], ["Al", "4c", 0.2418, 0.4158, 0.3387], ["Si", "2a", 0, 0.3419, 0], ["Si", "2a", 0, 0.6563, 0], ["Si", "4c", 0.2449, 0.5817, 0.6674]], "relaxed_in": "r²SCAN", "starting_structure": "a calculated one, made by putting other elements into a structure from the Materials Project or the Crystallography Open Database and relaxing it with the learned potential PET-OMat"}, "values": {"sites": {"W1": {"Vzz_1e21_V_per_m2": -13.3, "asymmetry": 0.61}, "W2": {"Vzz_1e21_V_per_m2": -14.8, "asymmetry": 0.23}, "Al": {"Vzz_1e21_V_per_m2": -1.57, "asymmetry": 0.42, "Vzz_axis": "at 76° to its shortest bond (to Si)", "isotope": "27Al", "quadrupole_coupling_size_MHz": 5.58, "highest_NQR_line_MHz": 1.62}, "Si1": {"Vzz_1e21_V_per_m2": -2.47, "asymmetry": 0.38}, "Si2": {"Vzz_1e21_V_per_m2": -3.44, "asymmetry": 0.3}, "Si3": {"Vzz_1e21_V_per_m2": -1.92, "asymmetry": 0.57}}}, "ground_state": {"method": "r²SCAN", "program": "dft", "energy_above_hull_meV_per_atom": 0, "magnetic_order": "none"}, "notes_on_the_results": {"notes": ["By Löwdin's projections, Al's p orbital along the axis of Vzz holds 0.81 electrons, and the two across it 0.72 each on average. These counts move charge from anions to cations, so they compare only between sites with like neighbours, and to about 0.03 electron. In our tests an imbalance of under 0.2 electron followed the gradient poorly.", "At W1, W2, Si1, Si2 and Si3, a coarser mesh of k-points may change the gradient by up to a quarter, or by 0.04 × 10²¹ V/m² where it is small."]}, "run_times": {"this_property": ["r²SCAN single point with electric field gradients, 2 runs (9 atoms): 18 s (1,512 k-points) and 19 s (3,000 k-points) on 16 vCPUs (AMD EPYC).", "r²SCAN single point (9 atoms, 648 k-points): 12 s on 16 vCPUs (AMD EPYC).", "Together these used 13 vCPU-minutes."]}}